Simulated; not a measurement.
{"formula": "BaHfSe3", "space_group": "P6_3/mmc", "property": "relaxed structure and formation energy", "method": {"name": "r²SCAN+rVV10", "program": "dft"}, "notes": ["A learned potential took the relaxation's first steps, and DFT finished it. No distortion of lower symmetry was looked for, except any that an order of spins or orbitals brings, so the crystal may be unstable against one.", "The values with spin–orbit coupling rest on a further run, with no atom moved. All the others leave it out.", "The hull is built from a list of measured and predicted phases of these elements, in the same method. Most of those were relaxed by a learned potential and then loosely by DFT, which in a few left the potential's cell as it was.", "In our tests the cohesive energies of 22 transition metals missed by 0.4 eV per atom on average, and a compound carries its elements' errors in proportion.", "The formation energy is relative to bcc Ba, hcp Hf and trigonal Se."], "caution": "Some of these results are doubtful; see the notes after them.", "values": {"formation_energy_eV_per_atom": -1.881, "energy_above_hull_meV_per_atom": 61, "cohesive_energy_eV_per_atom": 5.29, "band_gap_eV": 0.0, "states_at_fermi_level_per_eV_per_atom": 0.016, "unenhanced_sommerfeld_coefficient_mJ_per_K2_per_mol_of_atoms": 0.04, "density_g_per_cm3": 6.55, "volume_Å3_per_atom": 28.02, "magnetic_order": "none", "formation_energy_with_spin_orbit_eV_per_atom": -1.881, "band_gap_with_spin_orbit_eV": 0.0, "states_at_fermi_level_with_spin_orbit_per_eV_per_atom": 0.018, "dimensions_of_bonding": 3, "is_polar": false, "nearest_neighbours_Å": {"Hf–Se": 2.65, "Ba–Se": 3.58}, "neighbours": {"Ba": "12 Se (6 at 3.58 and 6 at 3.74 Å) [BaSe₁₂ anticuboctahedron]", "Hf": "6 Se at 2.65 Å and 2 Hf at 3.16 Å [HfSe₆ octahedron]", "Se": "2 Hf at 2.65 Å (73° apart) and 4 Ba (2 at 3.58 and 2 at 3.74 Å)"}, "lowest_mixture_of_other_formulas": [{"formula": "Ba4HfSe6", "space_group": "R-3c", "share_of_atoms": 0.55, "formation_energy_eV_per_atom": -2.208, "structure_is_from": "our own calculations"}, {"formula": "HfSe2", "space_group": "P-3m1", "share_of_atoms": 0.45, "formation_energy_eV_per_atom": -1.545, "structure_is_from": "the Materials Project"}], "energy_above_that_mixture_meV_per_atom": 28}, "structure": {"cell": {"a": 7.155, "c": 6.322}, "sites": [["Ba", "2c", "1/3", "2/3", 0.25], ["Hf", "2a", 0, 0, 0], ["Se", "6h", 0.8279, 0.6558, 0.25]], "relaxed_in": "r²SCAN+rVV10", "before_relaxation": {"source": "a guess, made by putting other elements into another crystal's structure, and relaxing or resizing it with learned potentials", "space_group": "P6_3/mmc", "cell": {"a": 7.206, "c": 6.317}, "sites": [["Ba", "2c", "1/3", "2/3", 0.25], ["Hf", "2a", 0, 0, 0], ["Se", "6h", 0.8283, 0.6566, 0.25]]}}, "notes_on_the_results": {"notes": ["The states at the Fermi level are averaged over about 0.1 eV. The mesh of k-points doesn't resolve so few, so they and the Sommerfeld coefficient are only rough.", "In a separate calculation of its elastic constants at 0 K, a strain lowered the structure's energy, so it came out mechanically unstable. These values are for it undistorted.", "Through its 12 Se, Ba shares faces with 8 Ba and 6 Hf, and corners with 6 Ba and 6 Hf. Through its 6 Se, Hf shares faces with 6 Ba and 2 Hf, and corners with 6 Ba.", "The crystal lies 61 meV per atom above another structure of this formula, one from our own calculations in space group Pnma. That structure has a formation energy of −1.942 eV per atom and 27.0 Å³ per atom, and is listed with 20 atoms in its primitive cell. On its own mesh of k-points, that structure's gap is 0.7 eV in r²SCAN+rVV10 (a full calculation, which looks between those k-points, may find it up to 1 eV narrower, or closed).", "The relaxed crystal is itself among the listed phases, one built by analogy with a form of BaTiSe₃.", "No lower state came from starting with parallel spins.", "Any gap is under 0.05 eV, as the valence and conduction bands touch or nearly do.", "With spin–orbit coupling any gap is at most 0.02 eV.", "Its bands, in r²SCAN+rVV10, touch or overlap only slightly, and that functional can close a real gap."], "on_the_method": {"known_error": "On compounds with a large volume per atom in our tests, it missed measured formation enthalpies by 0.06 eV per atom and volumes by 1.7% on average. Its competing phases and elements may have used any of our builds. Put on one zero, their energies agreed within 0.13 meV per atom in nine of ten, but about one magnetic run in fifty ended in another state."}}, "run_times": {"relaxation_and_ground_state": ["The learned potential PET-MAD, first guess at the structure, which DFT may not use (10 atoms): 11 s on 4 vCPUs (Intel Xeon).", "r²SCAN+rVV10 single point, 6 runs (10 atoms): from 13 s (150 k-points, light settings) to 26 s (150 k-points, spin-polarised, light settings) on 4 vCPUs (Intel Xeon), summing to 1.9 min.", "r²SCAN+rVV10 relaxation (10 atoms, 80 k-points, 5 steps): 17 s on 4 vCPUs (Intel Xeon).", "r²SCAN+rVV10 single point with band energies, 3 runs (10 atoms, 252 k-points): from 6 s (bands at 46 k-points) to 26 s (bands at 93 k-points) on 16 vCPUs, summing to 41 s.", "r²SCAN+rVV10 single point with band energies (10 atoms, 252 k-points, bands at 27 k-points): 21 s on 4 vCPUs (Intel Xeon).", "r²SCAN+rVV10 single point with density of states (10 atoms, 80 k-points, 640-point k-mesh for the density of states): 8 s on 16 vCPUs (AMD EPYC).", "r²SCAN+rVV10+SOC single point with density of states (10 atoms, 80 k-points, 640-point k-mesh for the density of states): 5.6 min on 16 vCPUs (Intel Xeon).", "r²SCAN+rVV10+SOC single point with band energies (10 atoms, 80 k-points, bands at 12 k-points): 14 s on 16 vCPUs (Intel Xeon).", "Together these used 2.0 vCPU-hours."]}}